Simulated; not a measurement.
{"formula": "Ga6Sn", "space_group": "P4/nbm", "property": "plasma frequency and Fermi velocity", "method": {"name": "r²SCAN", "program": "The DFT code and BoltzTraP2 26.3.1", "known_error": "In our tests on 28 metals, its plasma frequencies missed the measured ones by 13% in the median and were mostly too high, most of all in the magnets Fe and FeSn, at 1.7 and 2.6 times the measured."}, "notes": ["BoltzTraP2 interpolated the bands from 3264 irreducible k-points. The sums over the Fermi surface are at 300 K, without spin–orbit coupling. The plasma frequency is Drude's, unscreened. All electrons are taken to have one mean free path λ, which isn't calculated. Correlations that make electrons heavier are left out.", "The remaining notes are on the crystal's structure and ground state.", "r²SCAN puts grey tin, the reference for Sn, about 0.1 eV per atom too far below white tin, the metal (against the real difference in Mehl et al., arXiv:2010.07168). So a metal's formation energy can be about 0.1 eV too high for each Sn atom, as our fit to measured intermetallics also finds, with a wide scatter. That changes its energy above the hull only where elemental Sn is a competing phase."], "values": {"plasma_frequency_eV": 6.18, "rms_fermi_velocity_1e5_m_per_s": 9.02, "resistivity_times_mean_free_path_1e-16_ohm_m2": 12.4, "lowest_plasma_frequency_eV": 6.08, "highest_plasma_frequency_eV": 6.23, "resistivity_times_mean_free_path_along_best_axis_1e-16_ohm_m2": 12.3, "resistivity_times_mean_free_path_along_worst_axis_1e-16_ohm_m2": 12.6}, "structure": {"origin_choice": 2, "cell": {"a": 6, "c": 7.649}, "sites": [["Ga", "4g", 0.25, 0.25, 0.1663], ["Ga", "8m", 0.0843, 0.9157, 0.3581], ["Sn", "2c", 0.75, 0.25, 0]], "relaxed_in": "r²SCAN", "starting_structure": "a calculated one from the Alexandria database"}, "ground_state": {"method": "r²SCAN", "program": "dft", "energy_above_hull_meV_per_atom": 115, "magnetic_order": "none"}, "notes_on_the_results": {"notes": ["The plasma frequency is 6.23 eV in the ab plane and 6.08 along c, with a root mean square of 6.18. On their own k-mesh, these sums have 0.35 states per eV and atom at the Fermi level.", "The resistivity times λ is 12.3 × 10⁻¹⁶ Ω m² in the ab plane and 12.6 along c, with a harmonic mean of 12.4."]}, "run_times": {"this_property": ["r²SCAN single point with band energies, 12 runs (14 atoms, 245 k-points): from 7 s (bands at 39 k-points) to 77 s (bands at 1,632 k-points) on 16 vCPUs, summing to 5.6 min.", "BoltzTraP2, band interpolation and Boltzmann transport, 5 runs (14 atoms, 11 bands): from 10 s (39 irreducible k-points) to 27 s (1,224 irreducible k-points) on 4 vCPUs (AMD EPYC), summing to 75 s.", "BoltzTraP2, band interpolation and Boltzmann transport (14 atoms, 11 bands, 3,264 irreducible k-points): 1.9 min on 32 vCPUs (AMD EPYC).", "Together these used 2.6 vCPU-hours."]}}